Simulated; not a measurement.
{"formula": "MnGaIrO6", "space_group": "C2/c", "property": "altermagnetism and spin splitting", "method": {"name": "r²SCAN+U (U = 1.7 eV on Mn)", "program": "dft", "known_error": "Its classing of a given order agreed with a second analysis for all 137 antiferromagnets in our tests, so it is as sure as the calculated order and structure."}, "notes": ["These values belong to the calculated collinear order, which may well not be the real one, and another order would have others.", "In the calculated order, spins are opposed in all of the Ir–Mn pairs at 3.52 Å and in none at 3.57 Å. The real crystal's pattern can be another.", "The values leave out spin–orbit coupling.", "The remaining notes are on the crystal's structure and ground state.", "The ground state's band edges weren't searched for again with spin–orbit coupling, so its gap with that may be too wide. The ground state's two gaps alone don't show whether spin–orbit coupling has inverted the bands.", "The magnetic orders were compared without spin–orbit coupling, which is strong on Ir, and can change which is lowest.", "r²SCAN+U can choose the wrong magnetic order, or give one to a crystal that really has none.", "With a U, an order of the d orbitals can distort a crystal far more than it really does."], "caution": "The crystal's structure or ground state is in some doubt; see the notes after the results.", "values": {"is_altermagnet": false, "largest_spin_moment_within_a_sphere_μB": 3.33, "best_other_order_less_best_altermagnet_meV_per_magnetic_atom": -57}, "structure": {"cell": {"a": 5.106, "b": 8.469, "c": 8.593, "beta": 93.52}, "sites": [["Mn", "4a", 0, 0, 0], ["Ga", "4e", 0, 0.3276, 0.25], ["Ir", "4e", 0, 0.6636, 0.25], ["O", "8f", 0.1385, 0.497, 0.6272], ["O", "8f", 0.1604, 0.1696, 0.6306], ["O", "8f", 0.1647, 0.1673, 0.1265]], "relaxed_in": "r²SCAN+U (U = 1.7 eV on Mn)", "starting_structure": "a calculated one from the Alexandria database"}, "ground_state": {"method": "r²SCAN+U", "program": "dft", "energy_above_hull_meV_per_atom": 135, "magnetic_order": "antiferromagnetic"}, "notes_on_the_results": {"notes": ["It isn't an altermagnet, since a translation takes one spin's atoms to the other's, which makes the two spins' bands the same at every k-point. Of the orders that were searched, the best altermagnet lies 57 meV per Mn or Ir atom higher. That compares the best order of each sort on the structure and k-points of the search's rougher runs, and so leaves out what each gains by relaxing.", "The remaining notes are on the crystal's structure and ground state.", "The crystal's relaxation began in space group P-31c with 18 atoms in the primitive cell, and didn't keep that symmetry.", "Against the structure on which the magnetic orders were first compared, the lowest one's relaxation strains the crystal by up to 5.6% and shifts atoms by up to 0.13 Å.", "The crystal has moments on Ir, which has no U, and in our tests on such compounds so narrow a gap in r²SCAN+U was typically a seventh of HSE06's."]}}